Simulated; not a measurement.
{"formula": "Sr4PtAg3", "space_group": "Pmm2", "property": "electric field gradients and quadrupole couplings", "method": {"name": "r²SCAN", "program": "dft", "known_error": "These runs use's own PAW data, which differ from the ground state's."}, "notes": ["The gradients are for atoms at rest. Vzz is the tensor's principal value of largest size. A coupling is the size of eQVzz/h, for the isotope's tabulated quadrupole moment Q (Stone, IAEA, INDC(NDS)-0833, 2021). A site's number counts its element's sites in the structure's order.", "Spin–orbit coupling is left out, which can move the gradients at and beside Pt. In our tests it moved some heavy elements' by next to nothing, and Bi's in Bi₂Se₃ by over half.", "We haven't compared a gradient at Pt with measurement, so the known error doesn't cover it."], "caution": "Some of these results are doubtful; see the notes after them.", "structure": {"cell": {"a": 4.368, "b": 4.704, "c": 11.719}, "sites": [["Sr", "1a", 0, 0, 0], ["Sr", "1b", 0, 0.5, 0.2981], ["Sr", "1c", 0.5, 0, 0.5313], ["Sr", "1d", 0.5, 0.5, 0.7925], ["Pt", "1a", 0, 0, 0.7296], ["Ag", "1b", 0, 0.5, 0.5896], ["Ag", "1c", 0.5, 0, 0.2216], ["Ag", "1d", 0.5, 0.5, 0.0848]], "relaxed_in": "r²SCAN", "starting_structure": "a calculated one from the Alexandria database"}, "values": {"sites": {"Sr1": {"Vzz_1e21_V_per_m2": -1.36, "asymmetry": 0.19, "isotope": "87Sr", "quadrupole_coupling_size_MHz": 10.0, "highest_NQR_line_MHz": 1.67}, "Sr2": {"Vzz_1e21_V_per_m2": -0.65, "asymmetry": 0.22, "isotope": "87Sr", "quadrupole_coupling_size_MHz": 4.79, "highest_NQR_line_MHz": 0.795}, "Sr3": {"Vzz_1e21_V_per_m2": -2.38, "asymmetry": 0.35, "isotope": "87Sr", "quadrupole_coupling_size_MHz": 17.6, "highest_NQR_line_MHz": 2.9}, "Sr4": {"Vzz_1e21_V_per_m2": 3.61, "asymmetry": 0.7, "isotope": "87Sr", "quadrupole_coupling_size_MHz": 26.6, "highest_NQR_line_MHz": 4.25}, "Pt": {"Vzz_1e21_V_per_m2": -12.4, "asymmetry": 0.85, "Vzz_axis": "along b"}, "Ag1": {"Vzz_1e21_V_per_m2": 7.63, "asymmetry": 0.56}, "Ag2": {"Vzz_1e21_V_per_m2": 5.76, "asymmetry": 0.32}, "Ag3": {"Vzz_1e21_V_per_m2": -5.13, "asymmetry": 0.8}}}, "ground_state": {"method": "r²SCAN", "program": "dft", "energy_above_hull_meV_per_atom": 9, "magnetic_order": "none"}, "notes_on_the_results": {"notes": ["By Löwdin's projections in the DFT code, Pt's d orbitals hold 9.26 electrons, and dxy + dx²−y² − (dxz + dyz)/2 − dz² is 0.00, with z along the axis of Vzz. These counts move charge from anions to cations, so they compare only between sites with like neighbours, and to about 0.03 electron. A positive imbalance makes Vzz more positive, but uneven p orbitals, which aren't counted, often outweigh it.", "The gradient at Pt is what is left of large parts that cancel.", "At Sr1, Sr2, Sr3, Sr4, Ag1, Ag2 and Ag3, a coarser mesh of k-points may change the gradient by up to a quarter, or by 0.04 × 10²¹ V/m² where it is small.", "Where the asymmetry is near 1, Vzz's sign and axis say little."]}, "run_times": {"this_property": ["r²SCAN single point with electric field gradients (8 atoms, 1,560 k-points): 4.2 min on 4 vCPUs (Intel Xeon).", "r²SCAN single point with electric field gradients on a coarser k-mesh as a check (8 atoms, 792 k-points): 70 s on 4 vCPUs (Intel Xeon).", "r²SCAN single point (8 atoms, 336 k-points): 42 s on 4 vCPUs (AMD EPYC).", "Together these used 24 vCPU-minutes."]}}